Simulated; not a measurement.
{"formula": "Sr2Pt7In12", "space_group": "P-6", "property": "plasma frequency and Fermi velocity", "method": {"name": "r²SCAN", "program": "The DFT code and BoltzTraP2 26.3.1", "known_error": "In our tests on 28 metals, its plasma frequencies missed the measured ones by 13% in the median and were mostly too high, most of all in the magnets Fe and FeSn, at 1.7 and 2.6 times the measured."}, "notes": ["BoltzTraP2 interpolated the bands from 1078 irreducible k-points. The sums over the Fermi surface are at 300 K, without spin–orbit coupling. The plasma frequency is Drude's, unscreened. All electrons are taken to have one mean free path λ, which isn't calculated. Correlations that make electrons heavier are left out."], "structure": {"cell": {"a": 11.017, "c": 4.333}, "sites": [["Sr", "1a", 0, 0, 0], ["Sr", "1d", "1/3", "2/3", 0.5], ["Pt", "1e", "2/3", "1/3", 0], ["Pt", "3j", 0.0501, 0.4506, 0], ["Pt", "3k", 0.252, 0.2287, 0.5], ["In", "3j", 0.1262, 0.7275, 0], ["In", "3j", 0.3807, 0.1874, 0], ["In", "3k", 0.0356, 0.2783, 0.5], ["In", "3k", 0.5396, 0.4247, 0.5]], "relaxed_in": "r²SCAN", "starting_structure": "a calculated one from the Alexandria database"}, "values": {"plasma_frequency_eV": 3.82, "rms_fermi_velocity_1e5_m_per_s": 6.28, "resistivity_times_mean_free_path_1e-16_ohm_m2": 22.2, "lowest_plasma_frequency_eV": 2.81, "highest_plasma_frequency_eV": 5.29, "resistivity_times_mean_free_path_along_best_axis_1e-16_ohm_m2": 12.2, "resistivity_times_mean_free_path_along_worst_axis_1e-16_ohm_m2": 37.5}, "ground_state": {"method": "r²SCAN", "program": "dft", "energy_above_hull_meV_per_atom": 31, "magnetic_order": "none"}, "notes_on_the_results": {"notes": ["The plasma frequency is 2.81 eV in the ab plane and 5.29 along c, with a root mean square of 3.82. On their own k-mesh, these sums have 0.31 states per eV and atom at the Fermi level.", "The resistivity times λ is 37.5 × 10⁻¹⁶ Ω m² in the ab plane and 12.2 along c, with a harmonic mean of 22.2."]}, "run_times": {"this_property": ["r²SCAN single point with band energies, 10 runs (21 atoms, 144 k-points): from 33 s (bands at 30 k-points) to 4.8 min (bands at 539 k-points) on 16 vCPUs, summing to 28 min.", "BoltzTraP2, band interpolation and Boltzmann transport, 5 runs (21 atoms, 11 bands): from 4 s (30 irreducible k-points) to 14 s (1,078 irreducible k-points) on 4 vCPUs (AMD EPYC), summing to 31 s.", "Together these used 7.4 vCPU-hours."]}}